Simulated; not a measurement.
{"formula": "Bi3FeO7", "space_group": "P2_1", "property": "surface energy and band edges", "of": {"face": "(0 1 0)", "terminations": ["half a plane of O, with O at 0.24 Å and Fe at 0.52 Å beneath it as cut", "half a plane of O, with Bi at 1.23 Å beneath it as cut"]}, "method": {"name": "r²SCAN+U (U = 2.5 eV on Fe) on a slab", "program": "dft"}, "notes": ["The cut leaves half of one plane on each side, and a face that ends in a whole plane can have very different values.", "The slab's two sides differ, so its energy and stress are their means, and any pair of numbers is in the order of the terminations.", "With a U, the d or f electrons at a face may have several states, and no other was sought.", "The slab is bare and stoichiometric. A learned potential (PET-OMat) chose its cut and starting positions, from which r²SCAN+U relaxed it, with its middle held.", "The values leave out spin–orbit coupling.", "The remaining notes are on the crystal's structure and ground state.", "In our tests on oxides, the gap in r²SCAN with a U missed measured ones by 0.5 eV on average, and was about as often too wide as too narrow.", "r²SCAN+U can choose the wrong magnetic order, or give one to a crystal that really has none."], "caution": "Some of these results are doubtful; see the notes after them.", "values": {"mean_surface_energy_J_per_m2": null, "ionisation_energy_eV": null, "electron_affinity_eV": null}, "structure": {"cell": {"a": 6.353, "b": 7.566, "c": 6.683, "beta": 107.32}, "sites": [["Bi", "2a", 0.0103, 0, 0.4937], ["Bi", "2a", 0.4432, 0.7396, 0.4327], ["Bi", "2a", 0.4515, 0.4828, 0.9815], ["Fe", "2a", 0.0138, 0.251, 0.0164], ["O", "2a", 0.0528, 0.2887, 0.308], ["O", "2a", 0.0827, 0.6959, 0.3109], ["O", "2a", 0.109, 0.5005, 0.9503], ["O", "2a", 0.3123, 0.8199, 0.0909], ["O", "2a", 0.3424, 0.2084, 0.0365], ["O", "2a", 0.3481, 0.4963, 0.6493], ["O", "2a", 0.4249, 0.01, 0.6942]], "relaxed_in": "r²SCAN+U (U = 2.5 eV on Fe)", "starting_structure": "a calculated one from the Alexandria database", "slab": {"atoms": 88, "thickness_A": 15.1, "surface_cell": {"a": 6.35, "b": 12.98, "gamma": 79.5}}}, "ground_state": {"method": "r²SCAN+U", "program": "dft", "energy_above_hull_meV_per_atom": 63, "magnetic_order": "antiferromagnetic"}, "notes_on_the_results": {"notes": ["Those differ slightly, which adds to the error of any difference between the runs, and can by itself fail a check.", "More than 3.5 Å below the face, neighbouring atoms move 0.5 Å against each other as the slab relaxes, so it may no longer be a piece of this crystal. So its figures are unreliable, and none is given as a value.", "The cut breaks 9.9 Bi–O (2.11 to 2.50 Å) and 3.7 Fe–O (2.05 to 2.07 Å) bonds per nm², besides 6.2 Bi–O (2.71 to 2.87 Å) contacts, for the two new faces together.", "The remaining notes are on the crystal's structure and ground state.", "The crystal's relaxation began in space group C222_1 with 22 atoms in the primitive cell, and didn't keep that symmetry.", "The pattern of the opposed spins is in doubt, since the order that was lowest in rougher runs seems to lack a change of structure by which the ground state gained."], "on_the_method": {"known_error": "None applies, since it gives no value."}}, "run_times": {"this_property": ["The learned potential PET-OMat, first guess at the structure, which DFT may not use (44 atoms): 9 s on 4 vCPUs (Intel Xeon).", "The learned potential PET-OMat, screening and relaxations of candidate slabs, 4 runs: from 1.7 min (at most 96 atoms, 1 face) to 13 min (at most 200 atoms, 8 faces) on 16 vCPUs, summing to 21 min.", "r²SCAN+U single point, 20 runs (spin-polarised): from 42 s (44 atoms, 9 k-points, cell with vacuum) to 27 min (132 atoms, 12 k-points, cell with vacuum) on 16 vCPUs (AMD EPYC), summing to 2.4 h.", "r²SCAN+U single point, 6 runs (spin-polarised, cell with vacuum): from 8.9 min to 2.3 h (both of those: 132 atoms, 40 k-points) on 32 vCPUs, summing to 3.6 h.", "r²SCAN+U relaxation in a fixed cell, 7 runs (spin-polarised, cell with vacuum): from 1.9 min (44 atoms, 12 k-points, 10 steps) to 16 min (88 atoms, 8 k-points, 15 steps) on 16 vCPUs (AMD EPYC), summing to 50 min.", "r²SCAN+U relaxation in a fixed cell (132 atoms, 18 k-points, spin-polarised, cell with vacuum, 8 steps): 13 min on 32 vCPUs (AMD EPYC).", "r²SCAN+U single point with band energies, 4 runs (spin-polarised): from 18 s (22 atoms, 24 k-points, bands at 1 k-point) to 13 min (132 atoms, 12 k-points, bands at 17 k-points, cell with vacuum) on 16 vCPUs (AMD EPYC), summing to 20 min.", "HSE06 single point with band energies (22 atoms, 24 k-points, bands at 3 k-points, spin-polarised): 1.8 min on 16 vCPUs (AMD EPYC).", "HSE06 single point (44 atoms, 9 k-points, spin-polarised, cell with vacuum): 48 min on 16 vCPUs (AMD EPYC).", "HSE06 single point (88 atoms, 8 k-points, spin-polarised, cell with vacuum): 3.0 h on 32 vCPUs (AMD EPYC).", "HSE06 single point, with its SCF unconverged (88 atoms, 8 k-points, spin-polarised, cell with vacuum): 17 min on 32 vCPUs (AMD EPYC).", "HSE06 single point (88 atoms, 6 k-points, spin-polarised, cell with vacuum): 19 min on 16 vCPUs (AMD EPYC).", "Together these used 309 vCPU-hours.", "These runs were for 6 cuts of its faces together."]}}